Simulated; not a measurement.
{"formula": "BaSr3Ti4O12", "space_group": "P4/mmm", "property": "elastic stiffness", "method": {"name": "r²SCAN, from the stresses under small strains with the atoms relaxed, at 0 K", "program": "dft", "known_error": "In our tests of r²SCAN on semiconductors and insulators without moments, the bulk modulus was typically 6% from the measured one (167 crystals), and the shear modulus 4%, mostly too high (57)."}, "notes": ["The remaining notes are on the crystal's structure and ground state.", "The gap in r²SCAN is typically 20 to 30% too narrow, by our tests."], "caution": "Some of these results are doubtful; see the notes after them.", "structure": {"cell": {"a": 3.929, "c": 15.716}, "sites": [["Ba", "1a", 0, 0, 0], ["Sr", "1b", 0, 0, 0.5], ["Sr", "2g", 0, 0, 0.2524], ["Ti", "2h", 0.5, 0.5, 0.1288], ["Ti", "2h", 0.5, 0.5, 0.3762], ["O", "1c", 0.5, 0.5, 0], ["O", "1d", 0.5, 0.5, 0.5], ["O", "2h", 0.5, 0.5, 0.2522], ["O", "4i", 0, 0.5, 0.1305], ["O", "4i", 0, 0.5, 0.3762]], "relaxed_in": "r²SCAN", "starting_structure": "a calculated one from the Materials Project"}, "values": {"bulk_modulus_GPa": null, "shear_modulus_GPa": null, "young_modulus_GPa": null, "poisson_ratio": null, "elastically_stable": null, "elastic_constants_GPa": null, "density_g_per_cm3": 5.36}, "ground_state": {"method": "r²SCAN", "program": "dft", "energy_above_hull_meV_per_atom": 4, "magnetic_order": "none"}, "notes_on_the_results": {"notes": ["Two cells with opposite strains lie on average 0.23 meV per atom lower than they would if their stress were linear in the strain, so the stresses give no reliable elastic constants. That happens where the structure is a shallow saddle at 0 K, so that a small strain of either sign tips its atoms off their places.", "A linear fit to the stresses all the same gives, in GPa, C₁₁ = 337, C₁₂ = 105, C₁₃ = 109, C₃₃ = 341, C₄₄ = 114, C₆₆ = 126 (atoms relaxed under strains of about 1%, x along a and y in the plane of a and b). Hill's mean of those gives a bulk modulus of 185 GPa and a shear modulus of 117 GPa. These numbers may be far off, and don't count as results."]}, "run_times": {"this_property": ["r²SCAN relaxation in a fixed cell for the elastic constants, 5 runs (20 atoms, 72 k-points): from 10 s (3 steps) to 21 s (12 steps) on 16 vCPUs (AMD EPYC), summing to 72 s."]}}